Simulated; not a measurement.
{"formula": "Gd2Cu2Tl", "space_group": "Cmmm", "property": "orbital make-up of the electronic states", "method": {"name": "r²SCAN, with Löwdin's projections of the states", "program": "our DFT code", "known_error": "In our tests on 61 crystals, our DFT code and VASP agreed within 0.05 eV on a centre and 1 point on a share nine times in ten, but another choice of orbitals often changes a share by 10 to 60% of itself, and typically moves a centre by 0.1 eV, or by 0.3 for an early metal's d and 0.7 for a metal's p."}, "notes": ["Our DFT code projects the states on free atoms' orbitals, made orthogonal by Löwdin's method, and our own script averages over energy, so counts and shares are approximate.", "A shell's centre is the mean energy of the middle 80% of its filled states, over all its element's atoms, and its marks are the means around their 10% and 90% points. Its count includes its share of the bonds, so a formally empty shell has one too.", "r²SCAN puts Gd's filled 4f states about 3 eV too high, and its empty ones too low.", "Energies are from the Fermi level, and states are counted down to −12 eV, or −17 for Gd 5d, Tl 6s and Tl 6p. A shell may have gaps between its marks, so its centre is a mean and needn't be a level. Weight in a distant band can pull a mark far out, and the centre too.", "Densities of states are of both spins, and are converged to about 5%, except beside narrow peaks and in dips. Those at the Fermi level are averaged over about 0.1 eV, so beside a steep edge they take in its tail.", "The rest of the states lies in shells that aren't named, such as most elements' outer s, or in no orbital, as between the atoms. Most metals' empty p shells aren't projected on, so their neighbours' counts and shares take in part of that weight.", "The d shell of Gd is wide enough to take in part of the neighbours' states, so its weight in the filled states and at the Fermi level can be too high.", "These states are calculated without spin–orbit coupling, which would split Gd 4f and Tl 6p.", "The remaining notes are on the crystal's structure and ground state.", "r²SCAN can choose the wrong magnetic order in a metal."], "values": {"filled_shells": {"Gd 5d": {"electrons_per_atom": 2.2, "centre_eV": -2.11, "lower_mark_eV": -5.5, "upper_mark_eV": -0.2}, "Gd 4f": {"electrons_per_atom": 7.0, "centre_eV": -5.55, "lower_mark_eV": -5.6, "upper_mark_eV": -5.5}, "Cu 3d": {"electrons_per_atom": 9.7, "centre_eV": -3.33, "lower_mark_eV": -4.0, "upper_mark_eV": -2.6}, "Tl 6s": {"electrons_per_atom": 1.4, "centre_eV": -6.84, "lower_mark_eV": -8.0, "upper_mark_eV": -3.4}, "Tl 6p": {"electrons_per_atom": 2.3, "centre_eV": -1.81, "lower_mark_eV": -4.9, "upper_mark_eV": -0.3}}, "states_at_the_fermi_level_per_eV_per_atom": 0.69, "mean_states_per_eV_per_atom_in_ranges_from_the_fermi_level": {"−1.5 to 0 eV": 0.58, "−0.3 to 0 eV": 0.69, "0 to 0.3 eV": 0.7, "0 to 1.5 eV": 0.8}, "shares_at_the_fermi_level_percent": {"Gd 5d": 57, "Tl 6p": 17, "Cu 3d": 6, "Gd 4f": 3, "Tl 6s": 1, "the rest": 16}, "states_at_the_fermi_level_per_eV_per_atom_of_its_element": {"Gd 5d": 0.98, "Gd 4f": 0.046, "Cu 3d": 0.1, "Tl 6s": 0.036, "Tl 6p": 0.59}}, "structure": {"cell": {"a": 4.194, "b": 14.11, "c": 3.719}, "sites": [["Gd", "4i", 0, 0.1343, 0], ["Cu", "4j", 0, 0.2975, 0.5], ["Tl", "2c", 0.5, 0, 0.5]], "relaxed_in": "r²SCAN", "starting_structure": "a calculated one, made by putting other elements into a structure from the Materials Project or the Crystallography Open Database and relaxing it with the learned potential PET-OMat"}, "ground_state": {"method": "r²SCAN", "program": "our DFT code", "energy_above_hull_meV_per_atom": 0, "magnetic_order": "ferromagnetic"}, "notes_on_the_results": {"notes": ["Within 1.5 eV of the Fermi level the density of states, per eV and atom and averaged over about 0.1 eV, is highest (6.11) at the upper end of that range. Within 1.5 eV of the Fermi level it is lowest (0.48) at −0.90 eV."]}, "run_times": {"this_property": ["Our DFT code, r²SCAN single point with density of states (5 atoms, 810 k-points, 4,608-point k-mesh for the density of states, spin-polarised): 61 s on 16 vCPUs (Intel Xeon)."]}}